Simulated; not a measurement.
{"formula": "Ca4NiAu", "space_group": "C2/c", "property": "Mössbauer parameters", "of": {"nucleus": "197Au"}, "method": {"name": "r²SCAN", "program": "dft", "known_error": "Those of linear gold(I) were 11 to 38% too small, and those of square-planar gold(III) up to 1.9 mm/s off, most of all where the measured one is near zero. These runs use the DFT code's usual PAW data, as the ground state did."}, "notes": ["The hyperfine field rests on the calculated magnetic order, leaves out its orbital and dipolar parts, which can be as large, and isn't given as a value. It has hardly been tested at this nucleus, and may be several times off.", "Spin–orbit coupling is left out, which can move the gradients at and beside Au. In our tests it moved some heavy elements' by next to nothing, and Bi's in Bi₂Se₃ by over half.", "The gradients are those of the magnetic state, whose order, uneven filling of the orbitals or slight distortion can give a site a gradient or an asymmetry that the structure's symmetry forbids.", "The line was fitted to shifts from −1.47 to +2.45 mm/s, so one outside that range may be further off."], "caution": "The crystal's structure or ground state is in some doubt; see the notes after the results.", "values": {"sites": {"Au": {"isomer_shift_mm_per_s": null, "quadrupole_splitting_mm_per_s": 0.76, "Vzz_1e21_V_per_m2": 7.03, "asymmetry": 0.29, "Vzz_axis": "at 31° to its shortest bond (to Ca)", "contact_hyperfine_field_T": null}}}, "structure": {"cell": {"a": 9.285, "b": 13.572, "c": 6.525, "beta": 123.82}, "sites": [["Ca", "8f", 0.1236, 0.1775, 0.0949], ["Ca", "8f", 0.2049, 0.4417, 0.2728], ["Ni", "4e", 0, 0.0024, 0.25], ["Au", "4e", 0, 0.6347, 0.25]], "relaxed_in": "r²SCAN", "starting_structure": "a calculated one from the Alexandria database"}, "ground_state": {"method": "r²SCAN", "program": "dft", "energy_above_hull_meV_per_atom": 64, "magnetic_order": "antiferromagnetic", "kind_of_order_is_decided_in_this_method": false}, "notes_on_the_results": {"notes": ["The parameters are for atoms at rest. Velocities are for the γ ray of 77.3 keV. The splitting has the sign of eQVzz, for the ground level's tabulated quadrupole moment Q of +547 mb (Stone, IAEA, INDC(NDS)-0833, 2021).", "At Au the isomer shift comes out as +7.12 mm/s.", "At Au, a coarser mesh of k-points changes the quadrupole splitting by 0.04 mm/s.", "At Au the calculation gives a contact hyperfine field of size 3.6 T.", "By Löwdin's projections in the DFT code, Au's d orbitals hold 9.68 electrons, and dxy + dx²−y² − (dxz + dyz)/2 − dz² is +0.01, with z along the axis of Vzz. These counts move charge from anions to cations, so they compare only between sites with like neighbours, and to about 0.03 electron. A positive imbalance makes Vzz more positive, but uneven p orbitals, which aren't counted, often outweigh it.", "The isomer shift is against a source in Pt, from the density at the nucleus by a straight line that is fitted to the measured shifts of 12 sites. It misses those by nearly a fifth of their range, so the shift isn't given as a value.", "The remaining notes are on the crystal's structure and ground state.", "The magnetic order is undecided, since the lowest states are too close to rank with confidence. DFT often gives a metal weak moments that the real one lacks, so this one's may not be real."]}, "run_times": {"this_property": ["r²SCAN single point with electric field gradients (24 atoms, 288 k-points, spin-polarised): 7.5 min on 60 vCPUs (Intel Xeon).", "r²SCAN single point with electric field gradients on a coarser k-mesh as a check (24 atoms, 140 k-points, spin-polarised): 3.4 min on 16 vCPUs (Intel Xeon).", "r²SCAN single point (24 atoms, 144 k-points, spin-polarised): 4.5 min on 16 vCPUs (AMD EPYC).", "Together these used 9.6 vCPU-hours."]}}